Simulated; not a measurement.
{"material": "Li2AgIn", "structure_type": "space group F-43m", "space_group": "F-43m (216)", "method": "Plane-wave PAW DFT, on a perfect, fully ordered crystal. r²SCAN, PBEsol and RPBE each relaxed it at 0 K within its space group, and searched its primitive cell for a lower electronic or magnetic state. Each keeps its own lattice. The main method is r²SCAN, whose lattice and moments any further method takes, with no such search. Spin–orbit coupling is left out unless it's named. The linearised Boltzmann equation was solved with harmonic phonons and their couplings from density-functional perturbation theory. It leaves out thermal expansion, anharmonicity, defects, and scattering by other electrons or by spins. A mean resistivity is that of the mean conductivity. A mean free path is the Fermi surface's ρλ over the resistivity, unless it's weighted by the current.", "lab_check": "This method missed its lab check. At room temperature the main method differed from the measured phonon-limited resistivities of 10 compounds by a factor of 1.6 on average (7 too low). Studies of one compound can differ by 70%. It differed from 16 less certain values, most of which include defects' resistance, by a factor of 1.9 on average (15 too low).", "conventional_cell_by_method": {"r²SCAN": {"a_A": 6.5448}, "PBEsol": {"a_A": 6.4837}, "RPBE": {"a_A": 6.699}}, "primitive_cell_in_r²SCAN": {"vectors_A": [[0.0, 3.2724, 3.2724], [3.2724, 0.0, 3.2724], [3.2724, 3.2724, 0.0]], "fractional_sites": [["Li", 0.0, 0.0, 0.0], ["Li", 0.25, 0.25, 0.25], ["Ag", 0.5, 0.5, 0.5], ["In", 0.75, 0.75, 0.75]]}, "by_method": {"r²SCAN": {"resistivity_uohm_cm": {"295 K": 7.87, "373 K": 10.1, "673 K": 18.8}, "at_295_K": {"mean_free_path_nm": 12.4, "current_weighted_mean_free_path_nm": 13.0}, "on_the_0_K_Fermi_surface": {"electron_phonon_coupling": 0.408, "transport_coupling": 0.4, "log_mean_phonon_meV": 12.1, "squared_plasma_energy_eV2": 56.7}}, "PBEsol": {"resistivity_uohm_cm": {"295 K": 7.52, "373 K": 9.71, "673 K": 18.0}, "at_295_K": {"mean_free_path_nm": 12.8, "current_weighted_mean_free_path_nm": 13.3}, "on_the_0_K_Fermi_surface": {"electron_phonon_coupling": 0.382, "transport_coupling": 0.374, "log_mean_phonon_meV": 12.1, "squared_plasma_energy_eV2": 55.4}}, "RPBE": {"resistivity_uohm_cm": {"295 K": 9.73, "373 K": 12.5, "673 K": 23.0}, "at_295_K": {"mean_free_path_nm": 10.6, "current_weighted_mean_free_path_nm": 11.0}, "on_the_0_K_Fermi_surface": {"electron_phonon_coupling": 0.442, "transport_coupling": 0.426, "log_mean_phonon_meV": 10.3, "squared_plasma_energy_eV2": 49.4}}, "r²SCAN with spin–orbit coupling": {"resistivity_uohm_cm": {"295 K": 8.02, "373 K": 10.3, "673 K": 19.1}, "at_295_K": {"mean_free_path_nm": 12.3, "current_weighted_mean_free_path_nm": 12.8}, "on_the_0_K_Fermi_surface": {"electron_phonon_coupling": 0.41, "transport_coupling": 0.402, "log_mean_phonon_meV": 12.1, "squared_plasma_energy_eV2": 55.9}}}, "mean_resistivity_at_295_K": {"range_across_methods_as_percent_of_their_mean": 27.0, "over_copper's_in_the_same_functional": {"r²SCAN": 4.74, "PBEsol": 4.64, "RPBE": 5.22, "r²SCAN with spin–orbit coupling": 4.84}}, "convergence_in_r²SCAN_at_295_K": {"meshes": {"electrons": [16, 16, 16], "phonons": [4, 4, 4], "scattering": [16, 16, 16]}, "compared_with": "only a scattering mesh of half the divisions", "largest_change_of_the_resistivity_along_an_axis_percent": -0.2}, "run_times": ["r²SCAN relaxation of the crystal, with a search for lower electronic states, in the DFT code (4 atoms): 19 s on 32 vCPUs (AMD EPYC).", "PBEsol relaxation of the crystal, with a search for lower electronic states, in the DFT code (4 atoms): 19 s on 32 vCPUs (AMD EPYC).", "RPBE relaxation of the crystal, with a search for lower electronic states, in the DFT code (4 atoms): 20 s on 32 vCPUs (AMD EPYC).", "r²SCAN phonons and phonon-limited resistivity, in the DFT code, 2 runs (4 atoms): 426 to 528 s each on 32 vCPUs (Intel Xeon).", "PBEsol phonons and phonon-limited resistivity, in the DFT code, 2 runs (4 atoms): 144 to 214 s each on 32 vCPUs (AMD EPYC, Intel Xeon).", "RPBE phonons and phonon-limited resistivity, in the DFT code, 2 runs (4 atoms): 163 to 203 s each on 32 vCPUs (AMD EPYC).", "r²SCAN with spin–orbit coupling phonons and phonon-limited resistivity, in the DFT code, 2 runs (4 atoms): 1,436 to 1,999 s each on 32 vCPUs (Intel Xeon)."]}